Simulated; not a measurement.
{"formula": "VSi2", "space_group": "P6_422", "property": "surface energy and work function", "of": {"face": "(0 0 0 1)", "termination": "VSi2, with VSi2 at 2.11 Å beneath it as cut"}, "method": {"name": "r²SCAN on a slab", "program": "dft", "known_error": "In our r²SCAN tests on four faces of Fe and Ni, work functions were 0.25 to 1.0 eV too low, and Fe's mean surface energy matched measurement; other magnets' are untested."}, "notes": ["The slab was started in the crystal's magnetic order, and no other was tried at the face.", "The surface stress is rough: in our test on one face of a metal, it went from 0.8 to 1.9 N/m with the mesh and the thickness.", "The cut breaks 22.5 V–Si (2.49 Å), 11.3 Si–Si (2.46 Å) and 11.3 V–V (3.09 Å) bonds per nm², for the two new faces together.", "The slab is bare and stoichiometric. A learned potential (PET-OMat) chose its cut and starting positions, from which r²SCAN relaxed it. A reconstruction may have been missed, and no other thickness was tried."], "caution": "The crystal's structure or ground state is in some doubt; see the notes after the results.", "values": {"surface_energy_J_per_m2": 2.08, "work_function_eV": 4.04, "tensile_surface_stress_averaged_over_directions_N_per_m": 3.4, "outer_atoms_move_out_from_slab_middle_A": {"V": -0.03, "Si": 0.05}}, "measured": ["The measured work function is 4.63 eV, on a bulk sample (quoted by Drummond, 1999).", "A measured value depends on the face, and on how clean and flat the surface was.", "Measured on VSi2 (P6222): work function 3.2 eV (298 K)."], "structure": {"cell": {"a": 4.53, "c": 6.325}, "sites": [["V", "3c", 0.5, 0, 0], ["Si", "6i", 0.1626, 0.3252, 0]], "relaxed_in": "r²SCAN", "starting_structure": "a measured one from the Crystallography Open Database", "slab": {"atoms": 18, "thickness_A": 12.7, "surface_cell": {"a": 4.53, "b": 4.53, "gamma": 120.0}}}, "ground_state": {"method": "r²SCAN", "program": "dft", "energy_above_hull_meV_per_atom": 0, "magnetic_order": "ferromagnetic", "kind_of_order_is_decided_in_this_method": false}, "notes_on_the_results": {"notes": ["The remaining notes are on the crystal's structure and ground state.", "The magnetic order is undecided, since the lowest states are too close to rank with confidence. DFT often gives a metal weak moments that the real one lacks, so this one's may not be real."]}, "run_times": {"this_property": ["The learned potential PET-OMat, first guess at the structure, which DFT may not use (9 atoms): 7 s on 4 vCPUs (Intel Xeon).", "The learned potential PET-OMat, screening and relaxations of candidate slabs, 4 runs (at most 96 atoms): from 24 s (1 face) to 88 s (14 faces) on 16 vCPUs, summing to 3.0 min.", "r²SCAN relaxation in a fixed cell, 6 runs (spin-polarised, cell with vacuum): from 67 s (18 atoms, 64 k-points, 4 steps) to 24 min (36 atoms, 64 k-points, 5 steps) on 16 vCPUs, summing to 68 min.", "r²SCAN single point, 13 runs: from 34 s (9 atoms, 1,584 k-points, spin-polarised) to 10 min (54 atoms, 60 k-points, spin-polarised, cell with vacuum) on 16 vCPUs (AMD EPYC), summing to 49 min.", "r²SCAN single point (9 atoms, 1,680 k-points): 2.8 min on 4 vCPUs (Intel Xeon).", "Together these used 32 vCPU-hours.", "These runs were for 5 cuts of its faces together."]}}